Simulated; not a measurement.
{"film": "amorphous InGaZnO₄ of low density (5.24 g/cm³)", "defect": "none", "method": "Plane-wave PAW DFT in VASP 6.6.1, with the potentials In_d, Ga_d_GW, Zn, O and H, at 450 eV, in a periodic amorphous cell of about 72 metal atoms, made self-consistent at the one k-point (¼, ¼, ¼). Each run begins with a rough one in PBEsol, which in a charged cell gives a BRMIX warning, as it starts from neutral atoms. Every run is a single point at a structure that r²SCAN relaxed in our DFT code, in a cell that a learned potential had quenched. r²SCAN and LAK are meta-GGAs, and HSE06 is a screened hybrid. A shift is a core electron's binding energy, as XPS sees it, less its element's mean in the perfect cell. An initial-state shift has no hole, and is that of the depth of r²SCAN's 1s level, for the metals too. A shift with the hole comes from the cost in total energy of taking an electron from one atom's O 1s, In 3d, Ga 2p or Zn 2p shell and out of the cell, while the valence electrons relax, without spin, and the atoms and the other core electrons are held. That cost less the 1s level's depth is set against its mean over eight O, or two atoms of that metal, drawn at random from the perfect cell, and the difference is added to the initial-state shift. So a cell's drawn atoms of one element have the same mean shift in every method, and the methods' agreement on the metals is partly by construction. The crystals were relaxed in r²SCAN in VASP, and then run likewise. In, Ga and Zn count as bonded to O within 2.65, 2.35 and 2.5 Å, and to H within 2.45, 2.2 and 2.25, and H to O within 1.3.", "film's_making": "The film is modelled by 8 cubic, periodic and stoichiometric cells of 168 atoms, with no surface and no hydrogen of their own. A learned potential cooled each from a melt, at 10 K/ps from 1,900 to 700 K, in a swollen box that it then released, which left it less dense, with wider voids. r²SCAN relaxed the cells to zero pressure, though a cube keeps a shear stress of about 1 GPa, and aged them: it put a vacancy (neutral, and +2) or a proton at each O, or a hydride beside each metal atom, relaxed, undid that and relaxed again, and kept any form that was over 0.04 eV lower with no O–O or metal–metal bond. A wider search can still find lower ones. A sputtered or ALD film isn't made so, and its structure may differ.", "known_errors": "An initial-state shift can have the wrong sign beside a defect: in our first 450 or so defects, r²SCAN's hole added 0.4 to 1.0 eV at a hydroxyl, and took 0.3 to 1.0 eV from a metal with trapped electrons, 0.2 ± 0.1 from a hydride's metal and 0.1 ± 0.2 from an O beside a vacancy. Beside a charged defect that was alone, with no free carriers, the shifts would be roughly 0.2 eV higher for each positive charge and lower for each negative one, which can be 100% of them, and that isn't added. The few drawn atoms leave the zero of the shifts with a hole unsure by about 0.04 eV, or 8% of a shift of 0.5 eV. In five defects' cells, a cutoff of 600 eV or four k-points moved r²SCAN's shifts by at most 0.01 eV, or 2% of their mean size. Between gases, such shifts were within about 5% of those of PySCF with all electrons, though each metal had only two or three gases. No larger cell was tried, and no second code has repeated a film.", "lab_check": "Against hydroxyls' measured O 1s shifts in eight crystalline hydroxides and oxyhydroxides, r²SCAN's were 14% (0.16 eV) off on average, mostly too small, which passes our bar of 25%. LAK's and HSE06's were 12% off. In amorphous InGaZnO₄, ZnGa₂O₄ and ZnAl₂O₄, seven separations of O 1s from a metal's line, less the same in that metal's own oxide, were 92% (0.23 eV) off in r²SCAN, which misses that bar, though the sources themselves scatter by 0.1 to 0.3 eV. The shifts of metal–metal bonds in GaSe and InSe had the right sign and were 33% too small, but are too few for a test. No shift at a vacancy or a hydride was checked.", "series": "XPS shifts: perfect cells of amorphous InGaZnO₄ of low density (5.24 g/cm³)", "cell": {"name": "cell 8", "atoms": "In24 Ga24 Zn24 O96", "side_Å": 13.34, "film's_density_g/cm³": 5.24}, "atoms": [{"line": "In 3d of atom 7", "neighbours": "O at 2.10, 2.10, 2.11, 2.18 and 2.19 Å; nearest metal Zn at 2.96 Å", "initial-state_shift_in_r²SCAN_eV": -0.35, "shift_with_the_hole_eV": {"r²SCAN": -0.36, "LAK": -0.35, "HSE06": -0.39}}, {"line": "In 3d of atom 16", "neighbours": "O at 2.04, 2.04, 2.05 and 2.10 Å; nearest metal Ga at 3.04 Å", "initial-state_shift_in_r²SCAN_eV": 0.0, "shift_with_the_hole_eV": {"r²SCAN": 0.01, "LAK": 0.0, "HSE06": 0.04}}, {"line": "Ga 2p of atom 31", "neighbours": "O at 1.78, 1.86, 1.88 and 1.93 Å; nearest metal Zn at 2.75 Å", "initial-state_shift_in_r²SCAN_eV": -0.09, "shift_with_the_hole_eV": {"r²SCAN": -0.09, "LAK": -0.11, "HSE06": -0.09}}, {"line": "Ga 2p of atom 33", "neighbours": "O at 1.81, 1.82, 1.84 and 1.86 Å; nearest metal In at 3.10 Å", "initial-state_shift_in_r²SCAN_eV": -0.15, "shift_with_the_hole_eV": {"r²SCAN": -0.16, "LAK": -0.14, "HSE06": -0.16}}, {"line": "Zn 2p of atom 48", "neighbours": "O at 1.93, 1.96, 1.96 and 2.11 Å; nearest metal Ga at 2.93 Å", "initial-state_shift_in_r²SCAN_eV": -0.09, "shift_with_the_hole_eV": {"r²SCAN": 0.02, "LAK": 0.03, "HSE06": 0.04}}, {"line": "Zn 2p of atom 67", "neighbours": "O at 1.92, 1.95, 1.95 and 2.20 Å; nearest metal Zn at 2.83 Å", "initial-state_shift_in_r²SCAN_eV": 0.0, "shift_with_the_hole_eV": {"r²SCAN": -0.11, "LAK": -0.12, "HSE06": -0.13}}, {"line": "O 1s of atom 73", "neighbours_(and_how_many_O_each_metal_has)": "In at 2.05 Å (4 O), In at 2.08 Å (5 O), In at 2.13 Å (6 O)", "initial-state_shift_in_r²SCAN_eV": -0.12, "shift_with_the_hole_eV": {"r²SCAN": -0.21, "LAK": -0.2, "HSE06": -0.21}}, {"line": "O 1s of atom 82", "neighbours_(and_how_many_O_each_metal_has)": "Ga at 1.87 Å (4 O), Ga at 1.88 Å (4 O), In at 2.20 Å (5 O)", "initial-state_shift_in_r²SCAN_eV": 0.48, "shift_with_the_hole_eV": {"r²SCAN": 0.62, "LAK": 0.65, "HSE06": 0.66}}, {"line": "O 1s of atom 84", "neighbours_(and_how_many_O_each_metal_has)": "Ga at 1.85 Å (4 O), Zn at 1.98 Å (4 O), In at 2.17 Å (6 O)", "initial-state_shift_in_r²SCAN_eV": -0.46, "shift_with_the_hole_eV": {"r²SCAN": -0.43, "LAK": -0.43, "HSE06": -0.45}}, {"line": "O 1s of atom 98", "neighbours_(and_how_many_O_each_metal_has)": "Ga at 1.91 Å (4 O), In at 2.18 Å (5 O), In at 2.22 Å (6 O), In at 2.23 Å (6 O)", "initial-state_shift_in_r²SCAN_eV": 0.54, "shift_with_the_hole_eV": {"r²SCAN": 0.48, "LAK": 0.48, "HSE06": 0.52}}, {"line": "O 1s of atom 99", "neighbours_(and_how_many_O_each_metal_has)": "In at 2.11 Å (6 O), In at 2.16 Å (5 O), In at 2.17 Å (6 O), In at 2.37 Å (6 O)", "initial-state_shift_in_r²SCAN_eV": 0.02, "shift_with_the_hole_eV": {"r²SCAN": -0.22, "LAK": -0.21, "HSE06": -0.21}}, {"line": "O 1s of atom 100", "neighbours_(and_how_many_O_each_metal_has)": "Zn at 2.00 Å (4 O), In at 2.05 Å (5 O), In at 2.14 Å (5 O), Zn at 2.18 Å (4 O)", "initial-state_shift_in_r²SCAN_eV": -0.07, "shift_with_the_hole_eV": {"r²SCAN": -0.12, "LAK": -0.15, "HSE06": -0.13}}, {"line": "O 1s of atom 138", "neighbours_(and_how_many_O_each_metal_has)": "Ga at 1.83 Å (4 O), Zn at 1.93 Å (4 O), Zn at 1.95 Å (4 O)", "initial-state_shift_in_r²SCAN_eV": -0.14, "shift_with_the_hole_eV": {"r²SCAN": 0.07, "LAK": 0.06, "HSE06": 0.04}}, {"line": "O 1s of atom 161", "neighbours_(and_how_many_O_each_metal_has)": "Ga at 1.88 Å (4 O), Zn at 2.01 Å (4 O), Zn at 2.02 Å (4 O), Zn at 2.14 Å (4 O)", "initial-state_shift_in_r²SCAN_eV": 0.24, "shift_with_the_hole_eV": {"r²SCAN": 0.29, "LAK": 0.29, "HSE06": 0.27}}], "initial-state_shifts_of_all_its_atoms_in_r²SCAN_eV": {"In": {"atoms": 24, "standard_deviation": 0.26, "least": -0.44, "most": 0.56, "mean_by_neighbours,_where_three_or_more_have_them": {"the 15 with 5 O": -0.04, "the 7 with 6 O": 0.06}}, "Ga": {"atoms": 24, "standard_deviation": 0.2, "least": -0.39, "most": 0.31, "mean_by_neighbours,_where_three_or_more_have_them": {"the 23 with 4 O": 0.01}}, "Zn": {"atoms": 24, "standard_deviation": 0.2, "least": -0.42, "most": 0.66, "mean_by_neighbours,_where_three_or_more_have_them": {"the 22 with 4 O": -0.04}}, "O": {"atoms": 96, "standard_deviation": 0.33, "least": -0.94, "most": 0.76, "mean_by_neighbours,_where_three_or_more_have_them": {"the 12 with Ga2Zn": 0.14, "the 5 with GaZn2": -0.35, "the 3 with GaZn3": 0.17, "the 12 with In2Ga": -0.02, "the 7 with In2Zn": -0.35, "the 6 with In2Zn2": 0.1, "the 4 with In3": -0.28, "the 4 with In3Ga": 0.24, "the 3 with In4": 0.22, "the 8 with InGa2": 0.19, "the 17 with InGaZn": -0.09, "the 3 with InGaZn2": 0.32, "the 3 with InZn3": -0.02}}}, "mean_binding_energy_of_O_1s_less_a_metal_line's,_less_the_same_in_its_crystalline_oxide_eV": {"In 3d, against In₂O₃": {"r²SCAN": 0.03, "LAK": 0.05, "HSE06": 0.0}, "Ga 2p, against β-Ga₂O₃": {"r²SCAN": -0.27, "LAK": -0.22, "HSE06": -0.26}, "Zn 2p, against ZnO": {"r²SCAN": -0.36, "LAK": -0.34, "HSE06": -0.31}}, "mean_seconds_for_one_hole_on_16_vCPUs,_with_the_last_two_starting_from_r²SCAN's_orbitals": {"the start in PBEsol": 259, "r²SCAN": 403, "LAK": 496, "HSE06": 2494}, "run_times": ["r²SCAN ground state, with core levels and field gradients, in VASP (168 atoms): 573 s on 16 vCPUs (AMD EPYC).", "single points with a core hole in r²SCAN, then LAK, then HSE06, in VASP, 14 runs (168 atoms): 2,165 to 5,119 s each on 16 vCPUs (AMD EPYC, Intel Xeon).", "LAK ground state, with core levels and field gradients, in VASP (168 atoms): 772 s on 16 vCPUs (Intel Xeon).", "HSE06 ground state, with core levels and field gradients, in VASP (168 atoms): 3,203 s on 16 vCPUs (AMD EPYC)."]}